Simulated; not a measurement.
{"formula": "Eu11Zn6Sb12", "space_group": "C2/m", "property": "magnetic ground state among collinear orders", "method": {"name": "r²SCAN+rVV10", "program": "dft", "known_error": "On compounds whose moments are Eu's in our tests, it told rightly whether a magnet has a net moment or is an antiferromagnet in 40 of 65, gave a net moment to 25 of the 51 antiferromagnets, and gave moments to all 6 that have no magnetic order. Its competing phases and elements may have used any of our builds. Put on one zero, their energies agreed within 0.13 meV per atom in nine of ten, but about one magnetic run in fifty ended in another state."}, "notes": ["The moments are spins alone, and a site's is that within a sphere whose radius is about 0.4 of its atom's shortest bond.", "A label such as Eu1 counts that element's sites, in the structure's order.", "The values with spin–orbit coupling rest on a further run, with no atom moved and the spins started along c. All the others leave it out.", "The polarisation is averaged over about 0.1 eV.", "r²SCAN can make the volume of a compound of divalent Eu 5% too small."], "caution": "Some of these results are doubtful; see the notes after them.", "values": {"magnetic_order": "ferromagnetic", "kind_of_order_is_decided_in_this_method": false, "net_moment_μB_per_formula_unit": 76.93, "magnetisation_T": 1.09, "site_moments_μB": {"Eu1": 6.84, "Eu2": 6.86, "Eu3": 6.81, "Eu4": 6.85, "Eu5": 6.87, "Eu6": 6.86, "Sb1": -0.05, "Sb2": -0.04, "Sb3": -0.07, "Sb4": -0.05, "Sb5": -0.06}, "spin_polarisation_at_fermi_level_percent": 78, "with_spin_orbit": {"sizes_of_spin_moments_μB": {"Eu": 6.81}, "net_spin_moment_μB_per_formula_unit": 76.6}, "without_it_on_the_same_k_points": {"sizes_of_spin_moments_μB": {"Eu": 6.85}, "net_spin_moment_μB_per_formula_unit": 76.91}, "list_of_orders": [{"order": "parallel spins", "energy_meV_per_magnetic_atom": 0}, {"order": "spins opposed in none of the Eu4–Eu5 pairs at 3.85 Å, none of the Eu3–Eu5 pairs at 3.86 Å, all of the Eu1–Eu4 pairs at 3.91 Å and none of the Eu6–Eu6 pairs at 3.99 Å", "energy_meV_per_magnetic_atom": 3.8}, {"order": "spins opposed in half of the Eu4–Eu5 pairs at 3.85 Å, none of the Eu3–Eu5 pairs at 3.86 Å, half of the Eu1–Eu4 pairs at 3.91 Å and none of the Eu6–Eu6 pairs at 3.99 Å", "energy_meV_per_magnetic_atom": 4.0}, {"order": "spins opposed in all of the Eu4–Eu5 pairs at 3.85 Å, none of the Eu3–Eu5 pairs at 3.86 Å, none of the Eu1–Eu4 pairs at 3.91 Å and none of the Eu6–Eu6 pairs at 3.99 Å", "energy_meV_per_magnetic_atom": 6.7}]}, "structure": {"cell": {"a": 31.72, "b": 4.558, "c": 12.159, "beta": 109.95}, "sites": [["Eu", "2a", 0, 0, 0], ["Eu", "4i", 0.0191, 0, 0.6766], ["Eu", "4i", 0.115, 0, 0.5106], ["Eu", "4i", 0.1256, 0, 0.0198], ["Eu", "4i", 0.1994, 0, 0.3453], ["Eu", "4i", 0.2802, 0, 0.1393], ["Zn", "4i", 0.2186, 0, 0.6702], ["Zn", "4i", 0.4007, 0, 0.2561], ["Zn", "4i", 0.4546, 0, 0.75], ["Sb", "4i", 0.0864, 0, 0.2355], ["Sb", "4i", 0.1466, 0, 0.7842], ["Sb", "4i", 0.2949, 0, 0.8596], ["Sb", "4i", 0.3072, 0, 0.4599], ["Sb", "4i", 0.4533, 0, 0.1186], ["Sb", "4i", 0.4545, 0, 0.4977]], "relaxed_in": "r²SCAN+rVV10", "starting_structure": "a calculated one from the Materials Project"}, "ground_state": {"method": "r²SCAN+rVV10", "program": "dft", "energy_above_hull_meV_per_atom": 0}, "notes_on_the_results": {"notes": ["By their coarse meshes of k-points, the list's energies can be several meV off.", "The magnetic order is undecided, since the lowest states are too close to rank with confidence. One of them has a net moment of 63.0 μB per formula unit, and the values are for another.", "This is the lowest state found from 67 collinear starts. The list's distances and energies, per Eu, are from rougher runs with fewer k-points, on the structure relaxed from parallel spins. With the full k-points, and relaxed only where that promised a gain, the best other state lies 3.8 meV per Eu higher. The list leaves out further states, from +4.3 up.", "The minority spin has a gap of 0.41 eV, with the Fermi level within 0.05 eV of its upper edge. r²SCAN puts europium's filled 4f states too high, which often closes a gap, and then makes its magnetic order and spin polarisation unreliable. In that functional the crystal's electrons nearly fill whole bands, so the real one may well be a semiconductor.", "Spin–orbit coupling takes the ground state's density of states at the Fermi level from 0.17 to 0.43 per eV per atom.", "r²SCAN+rVV10 can choose the wrong magnetic order in a metal."]}}